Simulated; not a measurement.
{"formula": "YAgSeS", "space_group": "Cmm2", "property": "elastic stiffness", "method": {"name": "r²SCAN, from the stresses under strains of about 1% with the atoms relaxed, at 0 K", "program": "dft", "known_error": "In our tests of r²SCAN on semiconductors and insulators without moments, the bulk modulus was typically 6% from the measured one (167 crystals), and the shear modulus 4%, mostly too high (57)."}, "notes": ["The constants are the independent ones, in Voigt's notation, with x along a and y in the plane of a and b.", "The first three moduli are a polycrystal's, as Hill's means of Reuss's and Voigt's bounds, and they give the sound speeds and the Debye temperature. The hydrostatic bulk modulus is a single crystal's, in the limit of zero pressure. The minimum conductivity is Cahill's estimate of what vibrations alone would carry in the same solid fully disordered, at high temperature, and isn't the crystal's.", "An elastically stable crystal can still have unstable vibrations.", "The remaining notes are on the crystal's structure and ground state.", "r²SCAN puts Cu's and Ag's filled d levels too high, so such a compound's gap is typically 0.6 to 1.1 eV too narrow, and can close."], "values": {"bulk_modulus_GPa": 65.0, "shear_modulus_GPa": 30.0, "young_modulus_GPa": 78.0, "poisson_ratio": 0.3, "elastically_stable": true, "elastic_constants_GPa": {"C11": 122, "C12": 33.3, "C13": 42.9, "C22": 119, "C23": 51.0, "C33": 91.4, "C44": 31.5, "C55": 28.5, "C66": 25.3}, "density_g_per_cm3": 5.51, "hydrostatic_bulk_modulus_GPa": 64.8, "bulk_modulus_bounds_GPa": [64.8, 65.2], "shear_modulus_bounds_GPa": [29.3, 30.7], "universal_anisotropy_index": 0.25, "bulk_over_shear_modulus": 2.16, "young_moduli_along_x_y_z_GPa": [100, 89.7, 62.2], "linear_compressibilities_along_x_y_z_per_TPa": [4.83, 4.38, 6.23], "longitudinal_sound_speed_km_per_s": 4.37, "transverse_sound_speed_km_per_s": 2.33, "mean_sound_speed_km_per_s": 2.61, "debye_temperature_K": 272, "minimum_lattice_thermal_conductivity_W_per_m_K": 0.62}, "structure": {"cell": {"a": 9.187, "b": 9.682, "c": 4.173}, "sites": [["Ag", "4c", 0.25, 0.25, 0], ["Y", "2a", 0, 0, 0.1797], ["Y", "2b", 0, 0.5, 0.7296], ["Se", "4e", 0, 0.2032, 0.6828], ["S", "4d", 0.3008, 0, 0.2236]], "relaxed_in": "r²SCAN", "starting_structure": "a calculated one from the Open Quantum Materials Database"}, "ground_state": {"method": "r²SCAN", "program": "dft", "energy_above_hull_meV_per_atom": 21, "magnetic_order": "none"}, "run_times": {"this_property": ["r²SCAN relaxation in a fixed cell for the elastic constants, 6 runs (8 atoms, 120 k-points): from 10 s (4 steps) to 24 s (5 steps) on 16 vCPUs (Intel Xeon), summing to 93 s.", "r²SCAN relaxation in a fixed cell for the elastic constants (8 atoms, 120 k-points, 2 steps): 16 s on 4 vCPUs (Intel Xeon).", "Together these used 26 vCPU-minutes."]}}